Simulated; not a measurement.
{"material": "amorphous Al₃₆Ge₃₀Zr₁₉La₁₅ oxide", "nominal_atomic_percent": {"Al": 13.11, "Ge": 10.93, "La": 5.46, "O": 63.57, "Zr": 6.92}, "how_its_cells_were_made": "The learned potential PET-MAD-S 1.6 cooled 6 melts of about 101 atoms (starting temperature 3100 to 3900 K) at 69 to 85 K/ps, with its pressure corrected to DFT's, to 45% of their starting temperature, and then to 300 K in a few ps. VASP, in r²SCAN+rVV10 without spin, then relaxed each glass's atoms and volume at 0 K. Springs kept the hot anions from pairing. So fast a quench leaves more disorder than a real glass has, and the composition may really crystallise or unmix.", "cell": "Number 1 of 6. One cell's values scatter about the glass's.", "atoms_in_the_cell": {"Al": 13, "Ge": 11, "La": 5, "O": 63, "Zr": 7}, "structure": {"method": "A learned potential's quench, last relaxed in r²SCAN+rVV10 by our DFT code.", "cubic_cell_side_angstrom": 10.958, "positions_angstrom": {"Al": [[6.2, 3.18, 3.08], [9.73, 4.54, 9.83], [10.17, 7.28, 9.66], [4.11, 1.85, 5.34], [5.76, 1.33, 7.45], [3.69, 9.87, 4.23], [9.2, 1.87, 2.57], [10.75, 10.2, 0.01], [3.82, 8.36, 6.8], [7.16, 2.78, 9.6], [1.38, 8.32, 5.45], [6.5, 8.2, 3.55], [8.72, 1.12, 7.34]], "Ge": [[3.82, 0.35, 9.62], [1.68, 8.44, 8.95], [6.24, 1.16, 1.1], [8.95, 3.54, 5.23], [7.68, 6.29, 7.99], [0.04, 1.69, 9.26], [6.26, 10.12, 5.65], [1.27, 10.29, 2.75], [1.02, 2.72, 2.12], [8.31, 9.98, 1.91], [4.45, 5.91, 2.3]], "La": [[0.62, 1.2, 5.4], [7.28, 9.72, 9.47], [7.15, 6.61, 0.54], [3.89, 8.74, 0.73], [1.8, 5.56, 0.17]], "O": [[6.03, 4.94, 2.76], [7.47, 2.13, 2.32], [4.41, 5.05, 0.67], [5.24, 0.15, 8.64], [4.09, 4.79, 6.43], [7.1, 1.3, 10.57], [4.07, 7.08, 7.91], [8.55, 7.73, 10.03], [5.94, 8.48, 10.69], [10.36, 2.67, 1.49], [8.19, 4.0, 10.28], [5.44, 7.43, 2.21], [8.09, 7.9, 7.42], [5.22, 2.52, 1.64], [6.47, 6.18, 9.26], [5.53, 3.46, 9.58], [4.31, 2.23, 7.14], [9.43, 0.99, 8.94], [1.07, 1.62, 7.79], [7.32, 3.69, 4.61], [5.4, 9.59, 4.06], [1.41, 6.5, 5.27], [9.01, 10.11, 0.31], [0.83, 9.72, 4.38], [10.4, 5.89, 10.77], [9.43, 2.55, 6.58], [9.32, 5.63, 8.34], [6.66, 5.24, 6.98], [2.08, 8.83, 7.26], [1.2, 1.11, 2.92], [4.89, 3.03, 4.29], [7.65, 9.35, 4.76], [3.94, 5.63, 3.99], [2.47, 2.74, 5.61], [0.57, 6.93, 8.5], [0.56, 9.51, 1.42], [2.99, 9.91, 2.63], [0.08, 8.96, 9.7], [4.49, 0.61, 0.29], [5.81, 0.87, 5.7], [7.24, 2.1, 7.95], [5.33, 9.19, 6.77], [9.31, 0.11, 2.83], [9.95, 10.9, 6.48], [9.82, 2.54, 4.07], [1.38, 3.92, 3.36], [10.65, 8.01, 6.08], [2.2, 3.18, 0.91], [0.09, 3.44, 9.51], [2.91, 6.75, 1.81], [7.57, 10.61, 7.09], [6.41, 6.91, 4.72], [3.06, 1.91, 9.48], [0.61, 0.72, 10.58], [7.92, 8.33, 2.37], [3.16, 8.46, 5.13], [6.61, 10.53, 1.74], [3.12, 4.47, 9.23], [1.27, 4.51, 6.85], [2.81, 9.9, 9.64], [2.48, 7.52, 10.2], [3.22, 0.37, 5.02], [9.56, 5.14, 5.51]], "Zr": [[2.4, 4.72, 4.93], [2.52, 3.08, 7.75], [9.06, 9.19, 6.17], [4.08, 3.1, 10.96], [4.8, 5.34, 8.3], [10.92, 5.98, 6.71], [5.77, 5.12, 5.05]]}}, "density": {"method": "The volume that VASP's r²SCAN+rVV10 gave after the learned potential's quench.", "known_error": "It was 4% from the measured density (root mean square) in 45 oxide glasses and dense films.", "g_per_cm3": 4.41}, "thermal_conductivity": {"method": "Calculated by the harmonic theory of Allen and Feldman, in r²SCAN+rVV10 without spin, by our plane-wave PAW DFT code. That relaxed the cell's atoms again at its volume, to 0.003 eV/Å, and found its force constants by perturbation theory, at 500 eV and Γ. They were interpolated to 4×4×4 wavevectors, with the long-ranged forces of the Born charges. A mode's diffusivity sums its couplings to the others by the heat flux, and we gave that sum's delta function a Gaussian's standard deviation of 1.2 meV, which is four spacings of the lower half of the modes. The modes have Bose–Einstein statistics, and the structure is frozen at every temperature. Anharmonicity, the long free paths of sound waves, any electrons' heat and a film's interfaces are left out.", "known_error": "It usually reads low, and it failed its check on films. For about 55 bulk oxide glasses at room temperature, it gave a median 0.8 of the measured value, and 0.65 to 1.1 for eight in ten. About a quarter of those were measured as diffusivities, which we multiplied by our own heat capacities. For 19 oxide and nitride films the median was 0.8 too, but that range was 0.5 to 1.6, and it predicted the changes between one laboratory's films no better than assuming none. In–Zn and In–Ga–Zn oxides read 0.45 to 0.75, and no oxide of Hf or Zr could be checked. Other temperatures are nearly unchecked, and the cold values can be much lower still, as Si₃N₄'s was at 100 K.", "at_300_k_w_per_m_k": 0.83, "along_x_y_and_z_at_300_k_w_per_m_k": [0.859, 0.857, 0.773], "by_temperature_w_per_m_k": {"100 K": 0.413, "150 K": 0.575, "200 K": 0.689, "250 K": 0.77, "300 K": 0.83, "400 K": 0.906, "500 K": 0.95, "600 K": 0.977}}, "dielectric_response": {"method": "Perturbation theory in r²SCAN+rVV10 by our DFT code, on a shifted 2×2×2 mesh, with the ions' part from the harmonic modes at Γ. One soft mode can dominate that part in a cell.", "known_error": "These weren't themselves checked against measurements. In 356 oxide cells both constants were a median 2% above those of a method in VASP, whose static constant erred by about 25% against measured oxides. That one was 1.6 to 1.8 times too high for five of nine films with much La or Zr, and only 0.4 to 0.6 of the four highest measured constants, those of Nb₂O₅, SrTa₂O₆, LaLuO₃ and a bismuth borate.", "electronic_dielectric_constant": 3.34, "static_dielectric_constant": 13.0, "mean_born_charges_e": {"Al": 2.84, "Ge": 3.5, "La": 4.02, "O": -2.04, "Zr": 4.71}}, "run_times": ["r²SCAN+rVV10 relaxation, perturbation theory with a field and Allen–Feldman sums in our DFT code (99 atoms): 581 s on 16 vCPUs (AMD EPYC)."]}